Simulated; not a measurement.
{"formula": "V3B2", "space_group": "P4/mbm", "property": "lattice thermal conductivity", "of": {"temperature_K": 300}, "method": {"name": "the phonons' Boltzmann equation with three-phonon, four-phonon and isotope scattering but none by electrons, and wave-like tunnelling between branches, on forces from r²SCAN", "program": "The DFT code, phono3py 4.13 and FourPhonon 1.3, with our own scripts for the force constants", "known_error": "In our test on six metals, against the lattice's part in published calculations that have the electrons' scattering, three came within 15% and three were about 2 to 4 times too high, and four carbides and nitrides that we checked for their high values were 4 to 9 times too high."}, "notes": ["The conductivity is a mean over directions, for the perfect lattice as it is at 0 K, whether or not that survives to this temperature.", "The force constants were fitted to the forces in 82 randomly displaced supercells, without the long-range forces of Born charges, which need a gap.", "In r²SCAN the crystal has no gap, or one of under 0.1 eV. Heat that electrons carry, which is most of a good metal's, is left out, and so is their scattering of phonons. In our test, InAs, InSb and black phosphorus, whose calculated gaps are under 0.1 eV, came within 13% of their measured conductivities. Cu, TiC and θ-TaN came within 15% of the lattice's part in published calculations that have that scattering, but W was 4 times as high. Al was about 2 to 3.5 times as high as published even without it.", "The strongest bonds set the cubic forces' share, which says little of a loosely held atom.", "The carriers' medians are weighted by the heat that each mode carries, and that of the free path needn't be the product of the other two. These medians follow whichever modes still carry the heat, so more scattering can raise them.", "Branches are counted from the lowest at each wavevector.", "The phonons' mesh has 1,215 wavevectors, and a listed mode's share of the heat is that of all its equivalent wavevectors together. The modes nearest Γ also stand for the longer waves that the mesh misses, so their shares, and those of the lowest frequencies, depend on the mesh.", "The grains' walls are taken to scatter every phonon.", "The heat capacity and the diffusivity too are the vibrations' alone.", "The supercells' electrons are smeared by 0.2 eV, which weakens any anomaly that comes from the Fermi surface.", "Wavevectors q are in the reciprocal axes of the conventional cell."], "caution": "Some of these results are doubtful; see the notes after them.", "values": {"conductivity_W_per_m_K": 120, "conductivity_by_axis_W_per_m_K": {"a": 120, "b": 120, "c": 130}, "isotopically_pure_conductivity_W_per_m_K": 120, "conductivity_in_100_nm_grains_W_per_m_K": 41, "lattice_thermal_diffusivity_mm2_per_s": 40, "isochoric_heat_capacity_MJ_per_m3_K": 3.03, "heat_carriers": {"median_free_path_nm": 270, "median_speed_km_per_s": 5.4, "median_lifetime_ps": 48, "percent_of_heat_capacity_that_carries_half_the_heat": 2.2}, "frequency_below_which_heat_is_carried_cm-1": {"50%": 165, "90%": 256}, "percent_of_heat_by_frequency_cm-1": {"0 to 100": 20, "100 to 150": 23, "150 to 200": 29, "200 to 250": 17, "250 to 300": 7, "over 300": 4}, "percent_of_heat_by_branch": {"1": 29, "2": 25, "3": 29, "4": 5, "5": 4, "6": 1, "7 to 30": 6}, "modes_that_carry_the_most_heat": [{"branch": 3, "at": "q = (1/9, 0, 1/15)", "equivalent_wavevectors": 8, "frequency_cm-1": 94, "speed_km_per_s": 9.3, "lifetime_ps": 84, "percent_of_heat": 2.7}, {"branch": 3, "at": "q = (1/9, 0, 0)", "equivalent_wavevectors": 4, "frequency_cm-1": 64, "speed_km_per_s": 9.7, "lifetime_ps": 99, "percent_of_heat": 1.8}, {"branch": 3, "at": "q = (2/9, 1/9, 1/15)", "equivalent_wavevectors": 16, "frequency_cm-1": 152, "speed_km_per_s": 8.5, "lifetime_ps": 48, "percent_of_heat": 1.8}, {"branch": 3, "at": "q = (1/9, 1/9, 0)", "equivalent_wavevectors": 4, "frequency_cm-1": 86, "speed_km_per_s": 9.1, "lifetime_ps": 120, "percent_of_heat": 1.7}, {"branch": 3, "at": "q = (1/9, 1/9, 1/15)", "equivalent_wavevectors": 8, "frequency_cm-1": 111, "speed_km_per_s": 9.1, "lifetime_ps": 62, "percent_of_heat": 1.6}, {"branch": 3, "at": "q = (2/9, 1/9, 0)", "equivalent_wavevectors": 8, "frequency_cm-1": 135, "speed_km_per_s": 8.6, "lifetime_ps": 72, "percent_of_heat": 1.4}, {"branch": 2, "at": "q = (2/9, 1/9, 1/15)", "equivalent_wavevectors": 16, "frequency_cm-1": 99, "speed_km_per_s": 5.9, "lifetime_ps": 67, "percent_of_heat": 1.3}, {"branch": 2, "at": "q = (2/9, 1/9, 2/15)", "equivalent_wavevectors": 16, "frequency_cm-1": 125, "speed_km_per_s": 5.8, "lifetime_ps": 64, "percent_of_heat": 1.1}], "heat_capacity_weighted_anharmonic_linewidth_percent_of_frequency": 0.21, "cubic_forces_at_classical_thermal_displacements_percent_of_harmonic": 10, "four_phonon_percent_of_heat_carrying_phonons_scattering": 1, "tunnelling_percent_of_conductivity": 0}, "structure": {"cell": {"a": 5.701, "c": 3.007}, "sites": [["V", "2a", 0, 0, 0], ["V", "4h", 0.1783, 0.6783, 0.5], ["B", "4g", 0.3892, 0.8892, 0]], "relaxed_in": "r²SCAN", "starting_structure": "a measured one from the Crystallography Open Database"}, "ground_state": {"method": "r²SCAN", "program": "dft", "energy_above_hull_meV_per_atom": 0, "magnetic_order": "none"}, "notes_on_the_results": {"notes": ["Its phonons live so long that scattering by electrons, which is left out, may well dominate. So the conductivity may be several times too high, and fall too fast with temperature.", "The conductivity would be 1% higher without four-phonon scattering, and 2% lower in the relaxation-time approximation.", "Our own correction for the longest sound waves, which phono3py's mesh samples poorly, gives 6% of the conductivity.", "A separate calculation of its harmonic spectrum, by frozen waves, found no imaginary mode at its own wavevectors."]}, "run_times": {"this_property": ["Drawing of randomly displaced supercells: 1 s on 4 vCPUs (AMD EPYC).", "r²SCAN single point, 86 runs: from 11 s (30 atoms, 48 k-points) to 84 s (50 atoms, 48 k-points) on 16 vCPUs, summing to 46 min.", "phono3py and FourPhonon, phonon Boltzmann transport with three-phonon scattering and randomly sampled four-phonon processes, after a fit of force constants to given forces (10 atoms, 1,215 three-phonon q-points): 3.2 min on 16 vCPUs (Intel Xeon).", "Together these used 13 vCPU-hours."]}}